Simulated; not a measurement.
{"formula": "MgZnTe2", "space_group": "P-4m2", "property": "point defect", "of": {"defect": "Mg on Zn's site"}, "method": {"name": "DD-RSH-CAM supercell at one k-point, with the atoms held where r²SCAN+rVV10 left them after a search in PBEsol, and corrected for its size", "program": "VASP 6.6.1, with our DFT code for the band gap and the permittivities, and pydefect 0.10.1 for the correction"}, "notes": ["Charges from +2 to −2 were calculated, in a supercell of 48 atoms whose images lie 11.7 Å apart. There, at one mean-value k-point, away from Γ, VASP relaxed 14 defect structures with PBEsol, and then, with r²SCAN+rVV10, the best at each charge that the defect held. A relaxation stops, often at its first step in the second functional, once it is predicted to gain under 4 meV more in the first or 8 meV in the second, and that gain is counted. One that runs out of steps may have up to 50 meV left. The size correction (after Kumagai and Oba) uses a static permittivity of 8.6 to 8.8 by axis.", "An electron that might trap itself beside it wasn't sought. Only the nearest neighbours are listed, so longer bonds may be left out.", "The remaining notes are on the crystal's structure and ground state.", "The gap in r²SCAN+rVV10 is typically 20 to 30% too narrow, by our tests.", "With spin–orbit coupling a gap in r²SCAN+rVV10 is usually too narrow, so it needn't be nearer the real one than the gap without."], "caution": "The crystal's structure or ground state is in some doubt; see the notes after the results.", "values": {"host_band_gap_eV": 3.12, "stable_charges": [0], "transition_levels": []}, "structure": {"cell": {"a": 4.409, "c": 6.319}, "sites": [["Mg", "1a", 0, 0, 0], ["Zn", "1c", 0.5, 0.5, 0.5], ["Te", "2g", 0, 0.5, 0.2651]], "relaxed_in": "r²SCAN+rVV10", "starting_structure": "a calculated one, made by putting other elements into a structure from the Materials Project or the Crystallography Open Database and relaxing it with the learned potential PET-OMat"}, "ground_state": {"method": "r²SCAN+rVV10", "program": "our DFT code", "energy_above_hull_meV_per_atom": 21, "magnetic_order": "none"}, "notes_on_the_results": {"notes": ["VASP then ran DD-RSH-CAM on one of the defect's structures and on the perfect cell, with the atoms held. Those are the states that were stable in r²SCAN or might become so, and the hybrid hasn't tested any other charge. The valence-band top is the perfect cell's highest level, moved by r²SCAN's step from its k-point to the true top, and the gap of 3.1 eV is DD-RSH-CAM's by our DFT code. These values leave out spin–orbit coupling, which narrows the ground state's gap by 0.26 eV. DD-RSH-CAM's share of exact exchange falls from 100% at short range to 16% at long range, which is the inverse of the crystal's electronic permittivity, and is half way between at 0.4 Å.", "The defect is neutral at every Fermi level, with no level found in the gap. No positive state was found to be stable in the gap. No negative state was found to be stable in the gap.", "Counting from the valence-band top, the study from r²SCAN+rVV10's energies, in HSE06's gap of 2.5 eV, has no level in the gap.", "At a charge of 0, it has 4 Te at 2.78 Å, where Zn had 4 Te at 2.66 Å.", "The remaining notes are on the crystal's structure and ground state.", "Another structure of this formula, one from Alexandria in space group I-42d, lies 6 meV per atom below the crystal."], "on_the_method": {"known_error": "This sort of defect wasn't checked systematically, but donors' levels deeper than 0.1 eV were 0.4 eV from measured ones on average, and anion vacancies' 0.2 eV."}}, "run_times": {"this_property": ["Our DFT code, r²SCAN DFPT permittivity and Born charges with their ground state (4 atoms, 108 k-points, 500-point k-mesh for the density and further k-points of its own for the field's response): 49 s on 4 vCPUs (Intel Xeon 6975P-C).", "Our DFT code, RPA@r²SCAN dielectric matrix at one q-point with its ground state (4 atoms, 4 k-points, 1,103 empty bands, 150 eV screening cutoff): 10 s on 16 vCPUs (Intel Xeon).", "Our DFT code, DD-RSH-CAM single point (4 atoms, 72 k-points): 20 s on 16 vCPUs (Intel Xeon).", "Our DFT code, DD-RSH-CAM's screened stand-in single point with band energies (4 atoms, 72 k-points, bands at 2 k-points): 22 s on 16 vCPUs (AMD EPYC).", "Our DFT code, r²SCAN single point, 2 runs (4 atoms): 5 s (72 k-points) and 7 s (294 k-points) on 4 vCPUs (AMD EPYC).", "Our DFT code, r²SCAN single point with band energies, 2 runs (4 atoms, 72 k-points): 5 s (bands at 10 k-points) and 9 s (bands at 63 k-points) on 4 vCPUs (AMD EPYC).", "Our DFT code, HSE06 single point with band energies (4 atoms, 72 k-points, bands at 2 k-points): 29 s on 16 vCPUs (AMD EPYC).", "Our DFT code, r²SCAN single point with band energies (4 atoms, 245 k-points, bands at 4 k-points): 4 s on 4 vCPUs (Intel Xeon 6975P-C).", "Our DFT code, r²SCAN DFPT Γ-point phonons, permittivity and Born charges with their ground state (4 atoms, 108 k-points, 256-point k-mesh for the density and further k-points of its own for the field's response): 42 s on 4 vCPUs (Intel Xeon 6975P-C).", "pydefect, finite-size charge corrections, 14 runs: 2 to 4 s each on 4 vCPUs (AMD EPYC), summing to 43 s.", "Its runs, timed or not, include those on the perfect crystal, and the semilocal search for the defect's structures."]}}